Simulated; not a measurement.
{"formula": "PdAuF6", "space_group": "P2_1/c", "property": "refractive index and optical absorption", "method": {"name": "r²SCAN by independent particles, moved to HSE06's gap, without excitons, local fields, phonons or spin–orbit coupling", "program": "dft", "known_error": "We have no test on magnets, and in our tests on 54 other crystals with direct gaps over 1.2 eV, it missed the refractive index measured below the gap by 3% on average."}, "notes": ["Spin–orbit coupling, which is left out, may change the gap and this spectrum.", "The onsets share the error of HSE06's gap. We have no test on such magnets, and in our tests on 44 magnetic insulators of 3d metals HSE06 missed the measured gap by 0.7 eV on average.", "The remaining notes are on the crystal's structure and ground state.", "With spin–orbit coupling a gap in r²SCAN is usually too narrow, so it needn't be nearer the real one than the gap without.", "r²SCAN can choose the wrong magnetic order, or give one to a crystal that really has none."], "caution": "Some of these results are doubtful; see the notes after them.", "values": {"refractive_index_at_long_wavelengths": 2.24, "electronic_permittivity": 5.01, "refractive_index_at_589_nm": 2.82, "refractive_index_at_589_nm_by_polarisation": {"perpendicular to the ab plane": 2.37, "along a": 2.98, "along b": 3.07}, "birefringence_at_long_wavelengths": 0.228, "birefringence_at_589_nm": 0.701, "abbe_number": null, "onset_of_direct_absorption_at_1_per_μm_eV": 2.3, "onset_above_band_gap_eV": 0.58, "onset_of_direct_absorption_at_10_per_μm_eV": 2.36, "direct_absorption_at_589_nm_per_μm": 0, "efficiency_of_an_ideal_solar_cell_0.5_μm_thick_by_direct_absorption_percent": 12.7}, "structure": {"cell": {"a": 5.004, "b": 5.405, "c": 10.248, "beta": 125.36}, "sites": [["Pd", "2a", 0, 0, 0], ["Au", "2d", 0.5, 0, 0.5], ["F", "4e", 0.0678, 0.0529, 0.2017], ["F", "4e", 0.2451, 0.692, 0.0773], ["F", "4e", 0.4054, 0.176, 0.078]], "relaxed_in": "r²SCAN", "starting_structure": "a calculated one from the Alexandria database"}, "ground_state": {"method": "r²SCAN", "program": "dft", "energy_above_hull_meV_per_atom": 60, "magnetic_order": "antiferromagnetic"}, "notes_on_the_results": {"notes": ["Every transition is moved up by 1.29 eV, which makes the least direct gap 2.11 eV, as in HSE06. The band gap in HSE06 is 1.72 eV, and without phonons nothing is absorbed between the two.", "The transition across r²SCAN's least direct gap, at Γ, is forbidden or nearly so: its Kane energy 2|p|²/m is under 0.01 eV. No transition at that point up to 3.0 eV higher has a mean Kane energy of 1 eV.", "Some polarisation reaches 1 per μm at 2.19 eV, and at 2.32 eV all of them do, a spread of 0.12 eV. The first polarisation lies nearly perpendicular to the ab plane and the last along b, 90° apart. In between, the strongest absorption falls back to 1.7 per μm, at 2.31 eV.", "Up to 9 eV, the mean ε₂, smoothed by 0.1 eV, has peaks of 8.9 at 2.5 eV, 6.2 at 3.6 eV and 3.8 at 7.2 eV.", "The mean index doesn't rise from 656 nm to 486, where it is 2.59 and 1.91, so it has no Abbe number.", "Sunlight (AM1.5G) offers 22.0 mA/cm² above the band gap of 1.72 eV, of which a film 500 nm thick on a mirror, with no reflection at its front, absorbs 9.9 by direct transitions. With only the radiative loss of a perfect absorber with that gap, a film's efficiency would be 12.7%. With so indirect a gap a real film also absorbs with a phonon's help, as silicon does, and could be far more efficient. That is as uncertain as the absorption near the edge.", "The shift exceeds the gap that it corrects, so the strength of the absorption near the edge is uncertain. Where that absorption is strong, the index is uncertain too, even at long wavelengths. In a magnet one shift for all transitions is crude, and those within an ion's own shell, which colour many such crystals, are missing. Local fields would lower the index and the absorption most for light polarised perpendicular to its layers. In our tests on four layered semiconductors, that index less the one within the layers was 0.2 to 0.6 too high, so a large birefringence may be half the real one, and a small one many times too small or of the wrong sign. If p, d or f levels of Au form a band edge, spin–orbit coupling mixes them, which can brighten a weak or forbidden transition, though not one that parity forbids, and can shrink the spread between polarisations.", "The remaining notes are on the crystal's structure and ground state.", "Another structure of this formula, one built by analogy with a form of AgPdF₆, in space group P-1, lies 6 meV per atom below the crystal.", "Without a U, the gap in r²SCAN of a compound with moments on an open d shell can be several times too narrow."]}, "run_times": {"this_property": ["HSE06 single point with band energies (16 atoms, 36 k-points, bands at 8 k-points, spin-polarised): 50 s on 16 vCPUs (AMD EPYC).", "r²SCAN single point with independent-particle optics (16 atoms, 180 k-points, 90-point k-mesh for the optics, 138 bands, k·p interpolation between the k-points, spin-polarised): 64 s on 16 vCPUs (AMD EPYC).", "r²SCAN single point with independent-particle optics (16 atoms, 180 k-points, 1 k-point for the optics, 31 empty bands, spin-polarised): 58 s on 16 vCPUs (AMD EPYC).", "Together these used 46 vCPU-minutes."]}}